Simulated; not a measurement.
{"subject": "Segregation of B in place of Si to the (103)[010] symmetric tilt boundary of WSi2 (C11b)", "series": ["Guests in place of Si at the (103)[010] symmetric tilt boundary of WSi2 (C11b), in which the guest changes", "B in place of Si at the grain boundaries of WSi2 (C11b), in which the boundary changes"], "method": "Plane-wave PAW r²SCAN, at a cutoff of 330 eV, with no spin–orbit coupling, zero-point energy or entropy. The periodic cell has 210 sites and one guest for every 1.00 nm² of the boundary, 10.1 Å from its images. Its size is fixed, and its second boundary, whose atoms are held, is 14.2 Å away. The learned potential PET-MAD proposed forms at the boundary from 36 starts. r²SCAN relaxed 4 of those forms, mostly the likeliest to be lowest. The perfect crystal, in a cell of 81 sites, was searched likewise. Throughout, the perfect crystal included, the guest replaces one Si atom. It may prefer another sort of site, which isn't compared here. A guest beside a vacancy wasn't tried, and a large one may lie lower there. Relaxations ran to 0.015 eV/Å, looser than the program's default, on 4 k-points with a Gaussian smearing of 0.25 eV. Each energy is a single point on 19 k-points, at a smearing of 0.15 eV, with a search for lower electronic states, extrapolated to no smearing. In those the program solves a few k-points and interpolates to the rest, which isn't its default, and the search's trials take a coarser mesh. The other cells' meshes are about as dense. The other methods are such single points on r²SCAN's lowest structures, scaled to their own volume of WSi2: PBEsol (330 eV, lengths × 0.9988) and RPBE (330 eV, lengths × 1.011). Neighbours are an element's atoms up to 1.25 times as far as its nearest. A segregation energy is a form's energy less that of the guest's lowest form in the perfect crystal, so a negative one means that the boundary binds it. The perfect crystal's lowest form was also relaxed in r²SCAN in a cell of 432 sites. That changes its lowest energy by -0.07 eV in r²SCAN, -0.06 eV in PBEsol and -0.05 eV in RPBE, and the segregation energies count from there. Whether the guest would dissolve or precipitate isn't tested.", "known_errors": "In our tests on 6 cases in conducting compounds, twice the area moved the lowest segregation energy by 0.03 eV on average (3% of the mean size, and at most 0.05 eV), and the change in the work of separation by 0.02 eV on average (2% of the mean size, and at most 0.03 eV). Harder searches on other potentials found a form over 0.05 eV lower, in the bulk or at the boundary, in 1 of 20 random cases, and on the faces in 1 of 20. The wider cells were of NiAl, RuAl and TiN, the searches were in those, ZrN and TaN, and neither had a silicide or an antisite. In MoSi2 and WSi2 a defect's energy can converge slowly with the cell's size. So a weak binding's sign may differ at a lower coverage. ", "lab_check": "Too few measurements could be compared to pass or fail our segregation energies in conducting compounds. Against the only one, a loosely measured free energy in NiAl, r²SCAN bound the guest too strongly, by 438% of the measured size.", "clean_boundary": {"method": "r²SCAN", "crystal": "C11b", "disorientation_deg": 78.16, "energy_J_m2": 0.89, "excess_volume_A": 0.03, "work_of_separation_J_m2": 4.23, "roomiest_hole_radius_A": 1.75, "roomiest_hole_radius_in_the_bulk_A": 1.74, "repeat_in_coincidence_cells": 1, "found_by": "A search of 1,704 trials on interatomic potentials, ranked by the learned PET-MAD, varied the grains' slide, the boundary's number of atoms and its repeat, at the crystal's composition. r²SCAN relaxed the lowest candidates, and this is the lowest of those that ended soundly, or the simplest that ties with it."}, "in_the_perfect_crystal": [{"form": "in place of Si", "r²SCAN": {"site_without_the_guest": {"neighbours": "9 Si at a mean 2.88 Å and 5 W at a mean 2.61 Å", "Voronoi_volume_A3": 13.4}, "guest_to_neighbours_A": {"Si": [2.38, 2.63, 2.63, 2.63, 2.63], "W": [2.51, 2.51, 2.51, 2.52, 2.77]}, "guest_Voronoi_volume_A3": 12.8, "largest_move_of_the_host_A": 0.08, "guest_Bader_charge_e": -0.55}}], "at_the_boundary": [{"form": "in place of Si, on the plane", "such_places_per_nm2": 5.02, "r²SCAN": {"site_without_the_guest": {"neighbours": "6 Si at a mean 2.82 Å and 6 W at a mean 2.62 Å", "Voronoi_volume_A3": 13.5}, "guest_to_neighbours_A": {"W": [2.37, 2.37, 2.64, 2.64, 2.64, 2.64], "Si": [2.39, 2.39, 2.85, 2.85]}, "guest_Voronoi_volume_A3": 12.9, "largest_move_of_the_host_A": 0.05, "guest_Bader_charge_e": -0.66, "segregation_energy_eV": -0.25}}, {"form": "in place of Si, on the plane", "such_places_per_nm2": 5.02, "r²SCAN": {"site_without_the_guest": {"neighbours": "4 W at a mean 2.62 Å and 10 Si at a mean 2.86 Å", "Voronoi_volume_A3": 13.6}, "guest_to_neighbours_A": {"W": [2.49, 2.49, 2.69, 2.69], "Si": [2.49, 2.49, 2.5, 2.5, 2.7, 2.7, 3.12, 3.12]}, "guest_Voronoi_volume_A3": 12.7, "largest_move_of_the_host_A": 0.11, "guest_Bader_charge_e": -0.57, "segregation_energy_eV": -0.11}}, {"form": "in place of Si, 2.0 Å from the plane", "such_places_per_nm2": 10.05, "r²SCAN": {"site_without_the_guest": {"neighbours": "9 Si at a mean 2.88 Å and 5 W at a mean 2.61 Å", "Voronoi_volume_A3": 13.5}, "guest_to_neighbours_A": {"Si": [2.36, 2.62, 2.62, 2.63, 2.63], "W": [2.5, 2.5, 2.53, 2.53, 2.79]}, "guest_Voronoi_volume_A3": 12.7, "largest_move_of_the_host_A": 0.1, "guest_Bader_charge_e": -0.54, "segregation_energy_eV": 0.01}}, {"form": "in place of Si, 2.0 Å from the plane", "such_places_per_nm2": 10.05, "r²SCAN": {"site_without_the_guest": {"neighbours": "9 Si at a mean 2.89 Å and 5 W at a mean 2.62 Å", "Voronoi_volume_A3": 13.5}, "guest_to_neighbours_A": {"Si": [2.35, 2.62, 2.63, 2.67, 2.67], "W": [2.46, 2.46, 2.51, 2.51, 2.84]}, "guest_Voronoi_volume_A3": 12.7, "largest_move_of_the_host_A": 0.09, "guest_Bader_charge_e": -0.54, "segregation_energy_eV": 0.04}}], "lowest_form": {"segregation_energy_eV": {"r²SCAN": -0.25, "PBEsol": -0.21, "RPBE": -0.2}, "agreement": "The methods agree on the sign. In r²SCAN, PBEsol and RPBE the boundary binds the guest. They span 0.05 eV, or 20% of the largest."}, "cohesion": {"method": "The cell is parted at the weakest cut that was found for the clean boundary (others may be as weak) by 13 Å of vacuum, with a dipole correction, and relaxed. The change in the work of separation is the guest's energy on the faces less that in its lowest form at the boundary (Rice and Wang's measure), so a positive one strengthens it and a negative one embrittles it. This is ideal brittle parting, with no plasticity, and it matters only as far as the guest gathers there. r²SCAN relaxed 3 of the potential's forms on the faces.", "lab_check": "Too few measurements could be compared to pass or fail our changes to cohesion in conducting compounds. r²SCAN had the right sign for 0 of 2 guests that mechanical tests find to strengthen NiAl's boundaries, or for 2 of 2 with the guest left where the cut finds it. No other compound was checked.", "with_the_guest_in_its_lowest_form_on_or_just_under_either_face": {"form": "in place of Si, 0.6 Å beneath the outermost plane of a face that ends in Si and W, though open to the vacuum", "r²SCAN": {"site_without_the_guest": {"neighbours": "4 W at a mean 2.62 Å and 5 Si at a mean 2.90 Å"}, "guest_off_that_site_A": 0.69, "guest_to_neighbours_A": {"Si": [2.05], "W": [2.22, 2.23, 2.33, 2.33]}, "largest_move_of_the_host_A": 0.15, "guest_Bader_charge_e": -0.98, "change_in_work_function_eV": -0.03, "segregation_energy_eV": -0.55}, "change_in_work_of_separation_eV_per_guest": {"r²SCAN": -0.3, "PBEsol": -0.17, "RPBE": -0.27}, "at_this_coverage": {"r²SCAN": {"J_m2": -0.05, "percent_of_the_clean_work": -1.1}}, "agreement": "The methods agree on the sign. In r²SCAN, PBEsol and RPBE it lowers the work of separation of the boundary. They span 0.13 eV, or 43% of the largest."}, "with_the_guest_left_where_that_cut_finds_it": "the same form"}, "structure": {"about": "The lowest form at the boundary, relaxed in r²SCAN, in Å, from the guest outwards. The boundary is normal to z.", "cell": [[8.029, -6.199, 0.0], [8.029, 6.199, 0.0], [0.0, 0.0, 28.349]], "atoms": "B 0.00 0.00 0.00; W -1.59 -1.76 0.00; W 1.59 -1.76 0.00; Si 0.00 -1.33 -1.99; Si 0.00 -1.33 1.99; W -1.59 0.70 -1.98; W 1.59 0.70 -1.98; W -1.59 0.70 1.99; W 1.59 0.70 1.99; Si -1.58 2.38 0.00; Si 1.58 2.38 0.00; Si -3.22 0.25 0.00; Si 3.23 0.25 0.00; Si 0.00 2.76 -2.00; Si 0.00 2.76 2.00; Si 0.00 -3.82 0.00; Si -3.21 -1.35 -2.01; Si 3.21 -1.35 -2.01; Si -3.21 -1.35 2.02; Si 3.21 -1.35 2.02; Si 0.00 1.13 -4.01; Si 0.00 1.13 4.02; Si -1.60 -3.43 -2.02; Si 1.60 -3.43 -2.02; Si -1.60 -3.43 2.02; Si 1.60 -3.43 2.02; W 0.00 4.44 0.00; Si -1.60 -0.94 -4.04; Si 1.60 -0.94 -4.04; Si -1.60 -0.94 4.04; Si 1.60 -0.94 4.04; Si -3.21 2.76 -2.01; Si 3.21 2.76 -2.01; Si -3.21 2.76 2.02; Si 3.21 2.76 2.02; W 0.00 -3.00 -4.04; W 0.00 -3.00 4.05; W -4.82 -1.78 0.00; W 4.82 -1.78 0.00; Si -3.20 1.13 -4.02; Si 3.20 1.13 -4.02; Si -3.20 1.13 4.03; Si 3.20 1.13 4.03; W -4.82 0.71 -2.03; W 4.82 0.71 -2.03; W -4.82 0.71 2.04; W 4.82 0.71 2.04; Si -4.82 2.38 0.00; Si 4.82 2.38 0.00; W -1.60 3.19 -4.03; W 1.60 3.19 -4.03; W -1.60 3.19 4.04; W 1.61 3.19 4.04; Si -1.60 4.85 -2.02; Si 1.60 4.85 -2.02; Si -1.60 4.85 2.03; Si 1.60 4.85 2.03; W 0.00 -5.48 -2.03; W 0.00 -5.48 2.04; W -3.21 -3.00 -4.04; W 3.21 -3.00 -4.04; W -3.21 -3.00 4.04; W 3.21 -3.00 4.04; W 0.00 -0.51 -6.06; W 0.00 -0.51 6.06; Si -4.82 -0.94 -4.05; Si 4.82 -0.94 -4.05; Si -4.82 -0.94 4.06; Si 4.82 -0.94 4.06; Si -6.42 0.25 0.00; Si 6.42 0.25 0.00; Si -1.60 1.55 -6.07; Si 1.60 1.55 -6.07; Si -1.60 1.55 6.07; Si 1.61 1.55 6.07; Si 0.00 5.25 -4.05; Si 0.00 5.25 4.06; Si -1.60 -2.57 -6.05; Si 1.61 -2.57 -6.05; Si -1.60 -2.57 6.06; Si 1.61 -2.57 6.06; W -3.21 -0.51 -6.06; W 3.21 -0.51 -6.06; W -3.21 -0.51 6.07; W 3.21 -0.51 6.07; Si 0.00 3.63 -6.05; Si 0.00 3.63 6.06; Si 0.00 -4.65 -6.07; Si 0.00 -4.65 6.08; Si -6.42 1.14 -4.04; Si 6.42 1.14 -4.04; Si -6.42 1.14 4.04; Si 6.42 1.14 4.04; Si -3.21 3.63 -6.05; Si 3.21 3.63 -6.05; Si -3.21 3.63 6.06; Si 3.21 3.63 6.06; Si -4.81 1.55 -6.07; Si 4.81 1.55 -6.07; Si -4.81 1.55 6.08; Si 4.82 1.55 6.08; Si -1.60 -0.08 -8.07; Si 1.61 -0.08 -8.07; Si -1.60 -0.08 8.08; Si 1.61 -0.08 8.08; W 0.00 1.98 -8.08; W 0.00 1.98 8.09; Si 0.00 -2.16 -8.10; Si 0.00 -2.16 8.10; W -6.42 -0.51 -6.06; W 6.42 -0.51 -6.06; W -6.42 -0.51 6.07; W 6.42 -0.51 6.07; W -3.21 1.98 -8.08; W 3.21 1.98 -8.08; W -3.21 1.98 8.09; W 3.21 1.98 8.09; Si -3.21 -2.16 -8.10; Si 3.21 -2.16 -8.10; Si -3.21 -2.16 8.10; Si 3.21 -2.16 8.10; Si -1.61 4.04 -8.10; Si 1.61 4.04 -8.10; Si -1.60 4.04 8.10; Si 1.61 4.04 8.10; W -1.61 -4.22 -8.08; W 1.61 -4.22 -8.08; W -1.61 -4.22 8.09; W 1.61 -4.22 8.09; Si -4.82 -0.08 -8.08; Si 4.82 -0.08 -8.08; Si -4.82 -0.08 8.08; Si 4.82 -0.08 8.08; Si 0.00 0.33 -10.12; Si 0.00 0.33 10.12; Si 0.00 6.12 -8.08; Si 0.00 6.12 8.08; W -1.60 -1.72 -10.11; W 1.61 -1.72 -10.11; W -1.60 -1.72 10.12; W 1.61 -1.72 10.12; Si -1.60 2.42 -10.10; Si 1.61 2.42 -10.10; Si -1.60 2.42 10.11; Si 1.61 2.42 10.11; Si -3.21 0.33 -10.12; Si 3.21 0.33 -10.12; Si -3.21 0.33 10.12; Si 3.21 0.33 10.12; Si 0.00 -3.78 -10.10; Si 0.00 -3.78 10.11; W 0.00 4.47 -10.11; W 0.00 4.48 10.12; W -4.82 -1.72 -10.11; W 4.82 -1.72 -10.11; W -4.82 -1.72 10.12; W 4.82 -1.72 10.12; Si -4.82 2.42 -10.10; Si 4.82 2.42 -10.10; Si -4.82 2.42 10.11; Si 4.82 2.42 10.11; Si -6.42 0.33 -10.12; Si 6.42 0.33 -10.12; Si -6.42 0.33 10.12; Si 6.42 0.33 10.12; Si 0.00 -1.30 -12.14; Si 0.00 -1.30 12.15; W 1.61 0.76 -12.12; W -1.61 0.76 -12.12; W -1.60 0.76 12.13; W 1.61 0.76 12.13; Si 0.00 2.82 -12.14; Si 0.00 2.82 12.15; Si -3.21 -1.30 -12.14; Si 3.21 -1.30 -12.14; Si -3.21 -1.30 12.15; Si 3.21 -1.30 12.15; Si -1.60 -3.38 -12.14; Si 1.61 -3.38 -12.14; Si -1.60 -3.38 12.15; Si 1.61 -3.38 12.15; Si -3.21 2.82 -12.14; Si 3.21 2.82 -12.14; Si -3.21 2.82 12.15; Si 3.21 2.82 12.15; W -4.82 0.76 -12.12; W 4.82 0.76 -12.12; W -4.82 0.76 12.13; W 4.82 0.76 12.13; Si -1.60 4.90 -12.14; Si 1.61 4.90 -12.14; Si -1.60 4.90 12.15; Si 1.61 4.90 12.15; W 0.00 -5.44 -12.12; W 0.00 -5.44 12.13; Si 0.00 1.23 -14.17; Si -1.60 -0.91 -14.17; Si 1.61 -0.91 -14.17; W 0.00 -2.95 -14.17; Si -3.21 1.23 -14.17; Si 3.21 1.23 -14.17; W -1.60 3.25 -14.17; W 1.61 3.25 -14.17; W -3.21 -2.95 -14.17; W 3.21 -2.95 -14.17; Si -4.82 -0.91 -14.17; Si 4.82 -0.91 -14.17; Si 0.00 5.29 -14.17; Si -6.42 1.23 -14.17; Si 6.42 1.23 -14.17"}, "run_times": ["relaxations with the learned potential PET-MAD, which propose the guest's sites, 3 runs (81 to 210 atoms): 51 to 215 s each on 16 vCPUs (AMD EPYC, Intel Xeon).", "r²SCAN relaxation, 14 runs (81 to 210 atoms): 38 to 1,062 s each on 8 vCPUs (AMD EPYC, AMD EPYC 9755, Intel Xeon).", "r²SCAN single point, with a search for lower electronic states, in the DFT code, 4 runs (81 atoms): 180 to 256 s each on 8 vCPUs (AMD EPYC).", "PBEsol stresses of the perfect crystal, for its lattice, in the DFT code (3 atoms): 22 s on 16 vCPUs (AMD EPYC).", "PBEsol single point, with a search for lower electronic states, in the DFT code, 4 runs (81 atoms): 87 to 117 s each on 8 vCPUs (AMD EPYC).", "RPBE stresses of the perfect crystal, for its lattice, in the DFT code (3 atoms): 25 s on 16 vCPUs (AMD EPYC).", "RPBE single point, with a search for lower electronic states, in the DFT code, 4 runs (81 atoms): 93 to 165 s each on 8 vCPUs (AMD EPYC, Intel Xeon).", "r²SCAN single point, with a search for lower electronic states, in the DFT code, 6 runs (210 atoms): 697 to 1,227 s each on 16 vCPUs (AMD EPYC, AMD EPYC 9755, Intel Xeon).", "PBEsol single point, with a search for lower electronic states, in the DFT code, 2 runs (210 atoms): 663 to 1,049 s each on 16 vCPUs (AMD EPYC, Intel Xeon).", "PBEsol single point, with a search for lower electronic states, in the DFT code, 2 runs (210 atoms): 21 to 28 s each on one H200.", "RPBE single point, with a search for lower electronic states, in the DFT code, 2 runs (210 atoms): 391 to 609 s each on 16 vCPUs (Intel Xeon).", "RPBE single point, with a search for lower electronic states, in the DFT code, 2 runs (210 atoms): 19 to 38 s each on one H200.", "r²SCAN single point, with a search for lower electronic states, in the DFT code (210 atoms): 44 s on one H200.", "r²SCAN relaxation (432 atoms): 13 s on one H100.", "r²SCAN single point, with a search for lower electronic states, in the DFT code, 2 runs (432 atoms): 43 to 51 s each on one H100.", "PBEsol single point, with a search for lower electronic states, in the DFT code, 2 runs (432 atoms): 23 to 29 s each on one H100.", "RPBE single point, with a search for lower electronic states, in the DFT code, 2 runs (432 atoms): 22 to 31 s each on one H100."]}